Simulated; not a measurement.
{"property": "how strain changes a point defect's energies", "host": "rock-salt TaC", "formula": "TaC", "defect": "Mn on a site of Ta", "symbol": "Mn_Ta", "method": "Plane-wave PAW DFT, in a supercell of 128 sites with 6×6×6 k-points, Methfessel–Paxton smearing of 0.2 eV and the defect's own symmetry, at 0 K and without vibrations, dispersion or spin–orbit coupling. It started on that site and was rattled and relaxed, and no other site was searched. PBEsol relaxed the atoms to 0.005 eV/Å without strain, and to 0.01 at each strain of the series. r²SCAN and RPBE each moved the atoms again, without strain. Each method has its own lattice and elastic constants, and its cutoff's middle is 390 eV in PBEsol, 570 eV in r²SCAN and 390 eV in RPBE. Each relaxed cell was searched for lower electronic states of that symmetry. A strained one starts from the unstrained structure and magnetic order, so another form may come lower under strain. Dipoles come from the stress less the perfect supercell's, averaged over the defect's own symmetry.", "known_error": "On about 4×4×4 k-points the main method (PBEsol, or RPBE in Fe, Co and Ni) missed 63 measured volumes of solutes and vacancies in elemental metals by just over 25% of their mean size on average, with every clear sign right, which narrowly fails a mark that was set beforehand. It was worst in iron and for both vacancies that were checked, whose contractions came out about twice the measured ones. No compound was checked. The series' departures from straight lines depend on the k-mesh, and are unsure.", "definitions": "Strain and stress are positive in tension. The conventional cell's a lies along x and its b in the plane of x and y, and tensors are listed as xx, yy, zz, yz, xz and xy. The elastic dipole is minus the formation energy's slope in the strain, with the atoms' chemical potentials fixed. The relaxation volume is that energy's slope in the pressure, where 1 Å³ is 6.24 meV/GPa. It's the crystal's change of volume at a fixed number of sites. An atom's listed neighbours are only its nearest, and may leave out bonds that are over about a tenth longer. Under biaxial strain the crystal is a film on the named plane with a free face, and under uniaxial stress a bar along the named direction with free sides, both by linear elasticity.", "notes": ["At a biaxial strain of -2% in PBEsol, the defect may have changed its form, as its spin moved.", "At a biaxial strain of +1% in PBEsol, the defect may have changed its form, as its spin moved.", "At a biaxial strain of +2% in PBEsol, the defect may have changed its form, as its spin moved."], "host_crystal": {"space_group": "Fm-3m", "a_b_c_Å": {"PBEsol": [4.439, 4.439, 4.439], "r²SCAN": [4.462, 4.462, 4.462], "RPBE": [4.495, 4.495, 4.495]}, "volume_per_atom_Å3": {"PBEsol": 10.93, "r²SCAN": 11.1, "RPBE": 11.36}, "bulk_modulus_GPa": {"PBEsol": 341, "r²SCAN": 336, "RPBE": 310}, "elastic_constants_in_PBEsol_GPa": {"C11": 774, "C12": 125, "C44": 185}}, "structure_in_PBEsol": {"point_group_within_0.04_Å": "m-3m", "in_words": "One Mn has 6 C at 2.17 Å, and lies on a site of Ta, which in the perfect crystal has 6 neighbours at a mean 2.22 Å. The largest moments, in μB, are 2.27 on Mn.", "nearest_atoms_Å": ["Mn 0.00 0.00 0.00", "C 2.17 0.00 0.00", "C 0.00 0.00 -2.17", "C 0.00 0.00 2.17", "C 0.00 -2.17 0.00", "C 0.00 2.17 0.00", "C -2.17 0.00 0.00"]}, "change_in_the_cell's_moment_μB": {"PBEsol": 2.3, "r²SCAN": 3.9, "RPBE": 3.3}, "guest's_moment_μB": {"PBEsol": 2.3, "r²SCAN": 3.7, "RPBE": 3.1}, "Bader_charges_and_volumes_in_PBEsol": "Mn +1.11 e and 8.8 Å³; the perfect host's C -1.86 e and 10.9 Å³; the perfect host's Ta +1.86 e and 10.9 Å³", "elastic_dipole_eV": {"PBEsol": [-7.3, -7.3, -7.3, 0.0, 0.0, 0.0], "r²SCAN": [-2.0, -2.0, -2.0, 0.0, 0.0, 0.0], "RPBE": [-4.0, -4.0, -4.0, 0.0, 0.0, 0.0]}, "relaxation_volume_Å3": {"PBEsol": -3.4, "r²SCAN": -1.0, "RPBE": -2.1}, "slopes_of_the_formation_energy": {"meV_per_%_of_biaxial_strain": {"(0 0 1)": {"PBEsol": 123, "r²SCAN": 33, "RPBE": 66}}, "meV_per_%_of_strain_under_uniaxial_stress": {"[1 0 0]": {"PBEsol": 53, "r²SCAN": 14, "RPBE": 28}}}, "agreement_of_the_methods": "Each of the defect's volumes and slopes has 3 methods. Of the 3 that aren't close to zero, they agree on every sign, and their range is a median 73% of the largest size.", "series_in_PBEsol": {"hydrostatic_pressure": {"volume_change_%": [-1.5, 0.0, 1.5], "pressure_GPa": [5.29, 0.0, -4.95], "defect": {"change_in_formation_energy_meV": [-118, 0, 101], "mean_distance_from_Mn_to_its_6_nearest_C_Å": [2.155, 2.172, 2.19]}}, "biaxial_strain_on_(0 0 1)": {"strain_%": [-2.0, -1.0, 0.0, 1.0, 2.0], "stress_GPa": [-19.39, -9.12, 0.0, 8.07, 15.18], "volume_change_per_unit_strain": 1.68, "defect": {"change_in_formation_energy_meV": [-334, -145, 0, 98, 150], "mean_distance_from_Mn_to_its_6_nearest_C_Å": [2.141, 2.154, 2.172, 2.193, 2.217]}}, "uniaxial_stress_along_[1 0 0]": {"strain_%": [-1.0, 0.0, 1.0], "stress_GPa": [-7.78, 0.0, 7.0], "volume_change_per_unit_strain": 0.72, "defect": {"change_in_formation_energy_meV": [-64, 0, 40], "mean_distance_from_Mn_to_its_6_nearest_C_Å": [2.164, 2.172, 2.181]}}}, "run_times": ["PBEsol relaxation, in the DFT code (128 atoms): 108 s on 32 vCPUs (Intel Xeon).", "PBEsol relaxation and search for lower states of the perfect supercell, in the DFT code (128 atoms): 142 s on 32 vCPUs (Intel Xeon).", "PBEsol relaxation and search for lower states, in the DFT code (128 atoms): 1,671 s on 32 vCPUs (Intel Xeon).", "PBEsol relaxations and searches for lower states under strain of the perfect supercell, in the DFT code, 3 runs (128 atoms): 517 to 1,836 s each on 32 vCPUs (AMD EPYC, Intel Xeon).", "PBEsol relaxations and searches for lower states under strain, in the DFT code, 3 runs (128 atoms): 1,005 to 2,760 s each on 32 vCPUs (AMD EPYC, Intel Xeon).", "r²SCAN relaxation and search for lower states of the perfect supercell, in the DFT code (128 atoms): 641 s on 32 vCPUs (Intel Xeon).", "r²SCAN relaxation and search for lower states, in the DFT code (128 atoms): 625 s on 32 vCPUs (AMD EPYC 9755).", "RPBE relaxation and search for lower states of the perfect supercell, in the DFT code (128 atoms): 167 s on 32 vCPUs (Intel Xeon).", "RPBE relaxation and search for lower states, in the DFT code (128 atoms): 337 s on 32 vCPUs (AMD EPYC)."]}